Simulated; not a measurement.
{"formula": "C6H8Br2Cl4N4Pd", "space_group": "C2/c", "property": "Bader charges", "method": {"name": "r²SCAN+rVV10, with Bader's analysis of the density", "program": "our DFT code", "known_error": "In our tests on over 100 crystals, our DFT code's and VASP's mean charges of an element differed by 0.01 e in the median, and by about 0.3 e at most, in perchlorates, where our DFT code's match a calculation with all the electrons."}, "notes": ["Sites are numbered by element in the order of the structure's list, and are given only where an element's atoms differ by 0.05 e or more.", "A Bader charge is not an oxidation state: in a salt it's usually smaller, and in an alloy it also counts how the atoms share the space.", "Our own script averages the atoms' charges, and gives any maximum of the density on a bond between two like atoms of a non-metal or metalloid to those atoms.", "The remaining notes are on the crystal's structure and ground state.", "In a crystal of molecules, the gap in r²SCAN+rVV10 was typically 35 to 45% narrower than by G₀W₀ in our tests."], "values": {"mean_charges_e": {"Pd": 0.65, "C": 0.66, "N": -1.34, "H": 0.36, "Br": 0.05, "Cl": -0.57}, "charges_of_unlike_sites_e": {"C1": 0.46, "C2": 0.38, "C3": 1.14, "H1": 0.19, "H2": 0.53, "H3": 0.53, "H4": 0.2}, "mean_basin_volumes_Å3": {"Pd": 22.2, "C": 9.4, "N": 13.9, "H": 4.0, "Br": 35.8, "Cl": 31.1}}, "structure": {"cell": {"a": 16.209, "b": 7.189, "c": 14.146, "beta": 115.74}, "sites": [["Pd", "4c", 0.25, 0.25, 0], ["C", "8f", 0.0155, 0.1978, 0.5727], ["C", "8f", 0.03, 0.2682, 0.4918], ["C", "8f", 0.1615, 0.2753, 0.6326], ["N", "8f", 0.0989, 0.2039, 0.6589], ["N", "8f", 0.1209, 0.3153, 0.5307], ["H", "8f", 0.0456, 0.1459, 0.9239], ["H", "8f", 0.1131, 0.1599, 0.7335], ["H", "8f", 0.1519, 0.3719, 0.4874], ["H", "8f", 0.2326, 0.2985, 0.684], ["Br", "8f", 0.0505, 0.3028, 0.1478], ["Cl", "8f", 0.1677, 0.0179, 0.8831], ["Cl", "8f", 0.1799, 0.4735, 0.873]], "relaxed_in": "r²SCAN+rVV10", "starting_structure": "a measured one from the Crystallography Open Database"}, "ground_state": {"method": "r²SCAN+rVV10", "program": "our DFT code", "energy_above_hull_meV_per_atom": 184, "magnetic_order": "none"}, "notes_on_the_results": {"notes": ["The basins leave out 2% of the cell, where the density is under 0.001 electrons per bohr³."]}, "run_times": {"this_property": ["Our DFT code, r²SCAN+rVV10 single point with Bader charges (50 atoms, 64 k-points): 67 s on 16 vCPUs (Intel Xeon)."]}}